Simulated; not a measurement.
{"formula": "Ba7SbS5", "space_group": "Cmcm", "property": "relaxed structure and formation energy", "method": {"name": "r²SCAN+rVV10", "program": "dft"}, "notes": ["A learned potential took the relaxation's first steps, and DFT finished it. No distortion of lower symmetry was looked for, except any that an order of spins or orbitals brings, so the crystal may be unstable against one.", "The values with spin–orbit coupling rest on a further run, with no atom moved and the spins started along c. All the others leave it out.", "The hull is built from a list of measured and predicted phases of these elements, in the same method. Most of those were relaxed by a learned potential and then loosely by DFT, which in a few left the potential's cell as it was.", "A label such as Ba1 counts that element's sites, in the structure's order.", "The formation energy is relative to bcc Ba, rhombohedral Sb and orthorhombic S₈.", "Our list of phases has no other structure of this formula, so none was compared.", "r²SCAN+rVV10 can give a metal moments that are too large, or that the real one lacks, and can choose the wrong order."], "caution": "Some of these results are doubtful; see the notes after them.", "values": {"formation_energy_eV_per_atom": -2.115, "energy_above_hull_meV_per_atom": 27, "cohesive_energy_eV_per_atom": 4.71, "band_gap_eV": 0.0, "states_at_fermi_level_per_eV_per_atom": 0.18, "unenhanced_sommerfeld_coefficient_mJ_per_K2_per_mol_of_atoms": 0.44, "density_g_per_cm3": 4.47, "volume_Å3_per_atom": 35.55, "magnetic_order": "ferromagnetic", "kind_of_order_is_decided_in_this_method": false, "net_moment_μB_per_formula_unit": 0.95, "formation_energy_with_spin_orbit_eV_per_atom": -2.116, "band_gap_with_spin_orbit_eV": 0.0, "states_at_fermi_level_with_spin_orbit_per_eV_per_atom": 0.19, "dimensions_of_bonding": 3, "is_polar": false, "nearest_neighbours_Å": {"Ba–S": 3.1, "Ba–Sb": 3.45}, "neighbours": {"Ba1": "2 S at 3.16 Å and 2 Sb at 3.45 Å [BaS₂Sb₂, with angles of 84, 105 and 138°]", "Ba2": "5 S (2 at 3.17, 1 at 3.20 and 2 at 3.23 Å) and 1 Sb at 4.17 Å [BaS₅ square pyramid]", "Ba3": "3 S (1 at 3.10 and 2 at 3.22 Å) and 2 Sb at 3.52 Å [BaS₃, with angles of 91 and 92°]", "Ba4": "6 S at 3.15 to 3.24 Å [BaS₆ octahedron]", "Sb": "8 Ba (2 at 3.45, 4 at 3.52 and 2 at 4.17 Å) [1 more Ba at 4.88 Å]", "S1 and S2": "6 Ba at 3.10 to 3.24 Å", "S3": "6 Ba at 3.15 to 3.22 Å"}, "lowest_mixture_of_other_formulas": [{"formula": "BaS", "space_group": "Fm-3m", "share_of_atoms": 0.769, "formation_energy_eV_per_atom": -2.448, "structure_is_from": "the Materials Project"}, {"formula": "Ba5Sb3", "space_group": "P6_3/mcm", "share_of_atoms": 0.205, "formation_energy_eV_per_atom": -1.262, "structure_is_from": "the Materials Project"}, {"formula": "Ba", "share_of_atoms": 0.026}], "energy_above_that_mixture_meV_per_atom": 27}, "structure": {"cell": {"a": 4.623, "b": 14.902, "c": 26.833}, "sites": [["Ba", "4c", 0, 0.4671, 0.25], ["Ba", "8f", 0, 0.0913, 0.608], ["Ba", "8f", 0, 0.1785, 0.1749], ["Ba", "8f", 0, 0.3644, 0.5346], ["Sb", "4c", 0, 0.7948, 0.25], ["S", "4a", 0, 0, 0], ["S", "8f", 0, 0.2724, 0.0719], ["S", "8f", 0, 0.4577, 0.64]], "relaxed_in": "r²SCAN+rVV10", "before_relaxation": {"source": "a calculated one from the Alexandria database", "space_group": "Cmcm", "cell": {"a": 4.654, "b": 15.076, "c": 27.153}, "sites": [["Ba", "4c", 0, 0.4639, 0.25], ["Ba", "8f", 0, 0.0904, 0.6067], ["Ba", "8f", 0, 0.1788, 0.1738], ["Ba", "8f", 0, 0.3642, 0.5348], ["Sb", "4c", 0, 0.7937, 0.25], ["S", "4a", 0, 0, 0], ["S", "8f", 0, 0.2726, 0.0719], ["S", "8f", 0, 0.458, 0.6411]]}}, "notes_on_the_results": {"notes": ["The states at the Fermi level are averaged over about 0.1 eV. Its bands overlap so little that this average may be what gives it most of them, so they and the Sommerfeld coefficient are only rough.", "Through its 2 to 6 S, each Ba shares edges with 0 to 12 Ba, and corners with 6 to 10 Ba (Ba–S–Ba 87 to 180°). That count leaves out Sb.", "The magnetic order is undecided, since a rougher run with opposed spins, which are slight within the atomic spheres, ended near or below parallel spins and wasn't followed up.", "It has no gap, as the valence and conduction bands overlap, by at least 0.15 eV.", "With spin–orbit coupling it has no gap, as the valence and conduction bands, of both spins together, overlap by at least 0.14 eV. Without it there is none, as they overlap by at least 0.15 eV. The two overlaps come from different k-points, so a change in them needn't all be the coupling's.", "Its bands, in r²SCAN+rVV10, touch or overlap only slightly, and that functional can close a real gap."], "on_the_method": {"known_error": "On compounds with a large volume per atom in our tests, it missed measured formation enthalpies by 0.06 eV per atom and volumes by 1.7% on average. Its competing phases and elements may have used any of our builds. Put on one zero, their energies agreed within 0.13 meV per atom in nine of ten, but about one magnetic run in fifty ended in another state."}}, "run_times": {"relaxation_and_ground_state": ["The learned potential PET-MAD, first guess at the structure, which DFT may not use (26 atoms): 11 s on 4 vCPUs (Intel Xeon).", "r²SCAN+rVV10 single point, 7 runs: from 9 s (26 atoms, 48 k-points, light settings) to 31 s (52 atoms, 24 k-points, spin-polarised, light settings) on 16 vCPUs (AMD EPYC), summing to 2.3 min.", "r²SCAN+rVV10 relaxation, 4 runs (26 atoms): from 24 s (96 k-points, 2 steps) to 70 s (48 k-points, spin-polarised, 6 steps) on 16 vCPUs (AMD EPYC), summing to 2.9 min.", "r²SCAN+rVV10 single point with band energies, 3 runs (26 atoms, 96 k-points, spin-polarised): from 47 s (bands at 1 k-point) to 2.8 min (bands at 86 k-points) on 16 vCPUs, summing to 4.8 min.", "r²SCAN+rVV10 single point with density of states (26 atoms, 40 k-points, 320-point k-mesh for the density of states, spin-polarised): 93 s on 16 vCPUs (Intel Xeon).", "r²SCAN+rVV10+SOC single point with density of states (26 atoms, 40 k-points, 320-point k-mesh for the density of states): 4.6 min on 16 vCPUs (Intel Xeon).", "r²SCAN+rVV10+SOC single point with band energies (26 atoms, 40 k-points, bands at 17 k-points): 5.1 min on 16 vCPUs (Intel Xeon).", "Together these used 5.7 vCPU-hours."]}}